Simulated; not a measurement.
{"formula": "Ag2HgSnS4", "space_group": "I-42m", "property": "phonon spectrum", "method": {"name": "harmonic phonons by finite displacements in r²SCAN+rVV10", "program": "The DFT code for the forces and phonopy 4.13 for the interpolation, with our own scripts for the force constants and sums", "known_error": "In our tests of r²SCAN on insulators without moments, the highest optical frequency at Γ, without any longitudinal shift, was typically 1.3% from the measured one (91 crystals) and the entropy at 298 K 1.2% (62), with nine in ten within about 6 and 4%, but one soft polar mode was 30% too low."}, "notes": ["The force constants are from frozen waves at 4 distinct wavevectors, on a superlattice that is at least 11 Å across. The softest waves were calculated again with more k-points.", "The band gap in r²SCAN+rVV10 is too small for Born charges, so the LO–TO splitting is left out near Γ, and the top of each band of modes may be too low. So may the highest frequency, and any gap between the bands may be too wide or not be real.", "The sums over the modes are given whether or not the crystal survives to each temperature, and leave out anharmonicity and thermal expansion.", "An instability between the calculated wavevectors could be missed, as could a weak one to a uniform strain.", "The Debye temperature is that of a Debye spectrum with the same mean frequency, and can lie far from the usual one, which rests on the sound waves.", "The dispersion's lines are in the reciprocal axes of the conventional cell, and run from Γ up to the wave that doubles the primitive cell. A point with * is interpolated, which is least sure for the lowest branches, and can make a real mode imaginary. Without the LO–TO splitting, its longitudinal modes may be too low at ζ = 0, and any interpolated point is less sure.", "Wavevectors q are in the reciprocal axes of the conventional cell.", "The values leave out spin–orbit coupling.", "The remaining notes are on the crystal's structure and ground state.", "r²SCAN+rVV10 puts Cu's and Ag's filled d levels too high, so such a compound's gap is typically 0.6 to 1.1 eV too narrow, and can close."], "caution": "Some of these results are doubtful; see the notes after them.", "structure": {"cell": {"a": 5.719, "c": 11.889}, "sites": [["Ag", "4d", 0, 0.5, 0.25], ["Hg", "2a", 0, 0, 0], ["Sn", "2b", 0, 0, 0.5], ["S", "8i", 0.2385, 0.2385, 0.3772]], "relaxed_in": "r²SCAN+rVV10", "starting_structure": "a calculated one from the Alexandria database"}, "values": {"has_imaginary_modes": false, "highest_frequency_cm-1": 353, "optical_frequencies_at_gamma_cm-1": [18, 18, 38, 40, 56, 56, 108, 108, 121, 197, 197, 232, 234, 238, 238, 263, 264, 324, 324, 324, 341], "frequencies_at_zone_boundary_cm-1": {"q = (0, 0, 1)": [14, 21, 21, 26, 26, 34, 52, 52, 91, 96, 118, 118, 209, 209, 231, 231, 245, 247, 253, 259, 324, 324, 324, 353], "q = (1/2, 1/2, 0)": [18, 24, 24, 26, 29, 40, 49, 57, 89, 108, 114, 118, 197, 211, 218, 222, 235, 258, 260, 261, 324, 325, 329, 348], "q = (1/2, 0, 1/2)": [19, 27, 28, 32, 37, 50, 56, 60, 86, 106, 114, 115, 204, 217, 228, 234, 239, 250, 257, 260, 318, 329, 340, 346]}, "dispersion_cm-1": {"(ζ, 0, 0)": {"ζ = 0": [0, 0, 0, 18, 18, 38, 40, 56, 56, 108, 108, 121, 197, 197, 232, 234, 238, 238, 263, 264, 324, 324, 324, 341], "ζ = 1/4*": [16, 19, 26, 27, 37, 44, 47, 58, 59, 110, 110, 119, 205, 210, 217, 230, 241, 250, 259, 263, 319, 326, 336, 340], "ζ = 1/2*": [19, 24, 30, 33, 38, 50, 55, 63, 82, 109, 110, 116, 204, 219, 229, 233, 238, 252, 257, 259, 318, 329, 340, 345], "ζ = 3/4*": [16, 24, 30, 31, 33, 40, 55, 58, 90, 100, 113, 117, 210, 218, 219, 237, 241, 250, 256, 257, 318, 326, 339, 348], "ζ = 1": [14, 21, 21, 26, 26, 34, 52, 52, 91, 96, 118, 118, 209, 209, 231, 231, 245, 247, 253, 259, 324, 324, 324, 353]}, "(ζ, ζ, 0)": {"ζ = 0": [0, 0, 0, 18, 18, 38, 40, 56, 56, 108, 108, 121, 197, 197, 232, 234, 238, 238, 263, 264, 324, 324, 324, 341], "ζ = 1/8*": [13, 18, 21, 24, 34, 37, 43, 55, 59, 108, 111, 120, 199, 206, 224, 229, 238, 248, 262, 264, 320, 325, 332, 340], "ζ = 1/4*": [21, 24, 28, 30, 35, 45, 51, 56, 71, 105, 116, 118, 203, 217, 221, 226, 232, 256, 260, 260, 320, 326, 337, 341], "ζ = 3/8*": [22, 22, 28, 32, 32, 44, 48, 57, 84, 105, 117, 118, 201, 213, 218, 222, 239, 255, 260, 261, 322, 325, 333, 346], "ζ = 1/2": [18, 24, 24, 26, 29, 40, 49, 57, 89, 108, 114, 118, 197, 211, 218, 222, 235, 258, 260, 261, 324, 325, 329, 348]}, "(0, 0, ζ)": {"ζ = 0": [0, 0, 0, 18, 18, 38, 40, 56, 56, 108, 108, 121, 197, 197, 232, 234, 238, 238, 263, 264, 324, 324, 324, 341], "ζ = 1/4*": [11, 11, 19, 19, 25, 36, 42, 56, 56, 110, 110, 119, 199, 199, 234, 235, 238, 238, 262, 264, 324, 324, 324, 343], "ζ = 1/2*": [18, 18, 21, 21, 29, 34, 54, 54, 57, 113, 113, 114, 203, 203, 235, 235, 238, 238, 260, 263, 324, 324, 324, 347], "ζ = 3/4*": [20, 21, 21, 25, 25, 34, 52, 52, 77, 106, 116, 116, 207, 207, 232, 232, 242, 244, 256, 260, 324, 324, 324, 351], "ζ = 1": [14, 21, 21, 26, 26, 34, 52, 52, 91, 96, 118, 118, 209, 209, 231, 231, 245, 247, 253, 259, 324, 324, 324, 353]}}, "density_of_states": {"bin_width_cm-1": 20, "percent_of_modes": [2, 19, 12, 2, 3, 12, 0, 0, 0, 0, 9, 10, 10, 4, 0, 3, 9, 5]}, "mean_frequency_cm-1": 163, "mean_frequency_by_element_cm-1": {"Ag": 68, "Hg": 53, "Sn": 140, "S": 244}, "debye_temperature_of_the_mean_frequency_K": 313, "widest_gap_cm-1": 76, "branch_groups": [{"branches": 12, "range_cm-1": [0, 121], "kinetic_energy_percent": {"Ag": 46, "Hg": 24, "Sn": 19, "S": 11}}, {"branches": 8, "range_cm-1": [197, 264], "kinetic_energy_percent": {"S": 91}}, {"branches": 4, "range_cm-1": [317, 353], "kinetic_energy_percent": {"S": 85, "Sn": 15}}], "zero_point_energy_meV_per_atom": 30.3, "vibrational_free_energy_meV_per_atom": {"50 K": 28, "100 K": 20, "200 K": -6, "298 K": -44, "600 K": -201, "1000 K": -468}, "vibrational_entropy_J_per_K_mol_atoms": {"50 K": 10.0, "100 K": 18.9, "200 K": 32.0, "298 K": 40.9, "600 K": 57.7, "1000 K": 70.3}, "isochoric_heat_capacity_J_per_K_mol_atoms": {"50 K": 10.1, "100 K": 15.9, "200 K": 21.5, "298 K": 23.2, "600 K": 24.5, "1000 K": 24.8}, "isochoric_specific_heat_at_298_K_J_per_g_K": 0.28, "mean_on_site_force_constant_N_per_m": {"Ag": 49, "Hg": 63, "Sn": 213, "S": 124}, "rms_displacement_along_one_axis_at_298_K_Å": {"Ag": 0.231, "Hg": 0.192, "Sn": 0.118, "S": 0.156}, "rms_displacement_along_one_axis_at_0_K_Å": {"Ag": 0.061, "Hg": 0.049, "Sn": 0.041, "S": 0.057}, "rms_displacement_by_axis_at_298_K_Å": {"Ag": {"c": 0.224, "perpendicular to c": 0.234}, "Hg": {"c": 0.215, "perpendicular to c": 0.179}, "Sn": {"c": 0.128, "perpendicular to c": 0.113}, "S": {"c": 0.151, "perpendicular to c": 0.159}}}, "ground_state": {"method": "r²SCAN+rVV10", "program": "dft", "energy_above_hull_meV_per_atom": 21, "magnetic_order": "none"}, "notes_on_the_results": {"notes": ["With so small a gap the electrons are smeared by 0.15 eV, as a metal's are, which can put some of them across it.", "The zone's boundary is listed only where a wave doubles the cell. The softest mode there has 86% of its kinetic energy on Ag and 14% on S, and moves the atoms mostly along c. Ag moves furthest."]}, "run_times": {"this_property": ["r²SCAN+rVV10 single point (8 atoms, 576 k-points): 23 s on 4 vCPUs (AMD EPYC).", "r²SCAN+rVV10 single point, 59 runs: from 16 s (8 atoms, 1,024 k-points) to 95 s (16 atoms, 512 k-points) on 16 vCPUs (AMD EPYC), summing to 57 min.", "phonopy, phonon spectrum and thermal properties from given force constants (8 atoms): 2 s on 4 vCPUs (AMD EPYC).", "phonopy, phonon density of states from given force constants (8 atoms): 2 s on 4 vCPUs (AMD EPYC).", "phonopy, phonon dispersion from given force constants (8 atoms): 2 s on 4 vCPUs (AMD EPYC).", "Together these used 15 vCPU-hours."]}}